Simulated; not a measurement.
{"formula": "Rb2CrF5", "space_group": "Pnma", "property": "Bader charges", "method": {"name": "r²SCAN+U (U = 1 eV on Cr), with Bader's analysis of the density", "program": "our DFT code", "known_error": "In our tests on over 100 crystals, our DFT code's and VASP's mean charges of an element differed by 0.01 e in the median, and by about 0.3 e at most, in perchlorates, where our DFT code's match a calculation with all the electrons."}, "notes": ["A Bader charge is not an oxidation state: in a salt it's usually smaller, and in an alloy it also counts how the atoms share the space.", "Our own script averages the atoms' charges, and gives any maximum of the density on a bond between two like atoms of a non-metal or metalloid to those atoms.", "The remaining notes are on the crystal's structure and ground state.", "In our tests on five chlorides and bromides, the gap in r²SCAN with a U was up to 1.5 eV too narrow. We have tested no fluoride, whose gap may be several eV too narrow.", "r²SCAN+U can choose the wrong magnetic order, or give one to a crystal that really has none."], "structure": {"cell": {"a": 7.483, "b": 5.75, "c": 11.996}, "sites": [["Rb", "4c", 0.0103, 0.25, 0.2243], ["Rb", "4c", 0.352, 0.25, 0.9162], ["Cr", "4c", 0.3424, 0.25, 0.5618], ["F", "4a", 0, 0, 0], ["F", "4c", 0.2126, 0.25, 0.4235], ["F", "4c", 0.4863, 0.25, 0.6905], ["F", "8d", 0.1955, 0.0137, 0.6181]], "relaxed_in": "r²SCAN+U (U = 1 eV on Cr)", "starting_structure": "a measured one from the Crystallography Open Database"}, "values": {"mean_charges_e": {"Rb": 0.91, "Cr": 2.04, "F": -0.77}, "mean_basin_volumes_Å3": {"Rb": 24.2, "Cr": 7.5, "F": 14.6}}, "ground_state": {"method": "r²SCAN+U", "program": "our DFT code", "energy_above_hull_meV_per_atom": 0, "magnetic_order": "antiferromagnetic"}, "run_times": {"this_property": ["Our DFT code, r²SCAN+U single point with Bader charges (32 atoms, 80 k-points, spin-polarised): 1.9 min on 16 vCPUs (AMD EPYC)."]}}